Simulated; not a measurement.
{"formula": "Sr2Zn3Si", "space_group": "Fmmm", "property": "optical response and colour of a metal", "method": {"name": "r²SCAN", "program": "dft", "known_error": "In our tests on 21 metals, its reflectance near 633 nm missed the measured one by 4 percentage points in the median, but by 19 to 28 in copper, TiN and AuAl₂, and in an earlier test by 38 in VN."}, "notes": ["The spectrum is that of independent particles, without local fields or spin–orbit coupling. The free electrons' damping isn't calculated, but taken as 0.1 eV. The transitions between bands are smeared by 0.1 eV, and their lifetimes, which would smooth peaks and dips, are left out.", "A reflectance is a flat surface's at normal incidence, and the colour is that of its mirror reflection in daylight. They and ε are means over polarisations. The film is free-standing and has that mean ε, and the sunlight is AM1.5G. The sphere is far smaller than the wavelength, and a value for a range is a mean over photon energy. The dip is the lowest clear local minimum from 390 to 750 nm, and its place is only rough.", "The lowest plasmon is taken as the first energy at which ε₁ rises through zero with an ε₂ under 2, or under 5 if that zero is sharp. The strongest peak of energy loss can lie far higher. Over 8 eV ε₁ often grazes zero, so the plasmon can be many eV wide, and another zero could have counted. Its energy hasn't been tested against measurement."], "values": {"unscreened_plasma_energy_of_free_electrons_eV": 3.12, "least_unscreened_plasma_energy_over_polarisations_eV": 1.66, "polarisation_of_plasmon_and_onset": "along b", "lowest_plasmon_eV": 11.22, "interband_onset_eV": null, "reflectance_percent": {"450 nm": 34, "550 nm": 59, "633 nm": 66, "650 nm": 67}, "permittivity_at_633_nm": {"ε1": -10, "ε2": 11}, "dip_in_reflectance": {"wavelength_nm": 420, "reflectance_percent": 27}, "interband_ε2": {"0.5 eV": 61, "0.75 eV": 50, "1 eV": 32, "1.25 eV": 28, "1.5 eV": 24, "2 eV": 10, "3 eV": 5.4, "5 eV": 4.9}, "plasmonic_quality_−ε1/ε2_at_633_nm": 0.94, "colour_CIELAB": {"L*": 81, "a*": -2, "b*": 24, "C*": 24}, "sunlight_absorbed_by_an_opaque_piece_percent": 40, "daylight_through_a_10_nm_film_percent": 47, "width_of_hyperbolic_range_eV": 0.0, "absorption_of_a_small_sphere_in_water_um2_per_um3": {"400 to 700 nm": 32, "700 to 1350 nm": 5.7}, "mean_interband_ε2_from_800_to_2500_nm": 38}, "structure": {"cell": {"a": 8.768, "b": 8.828, "c": 15.126}, "sites": [["Sr", "8f", 0.25, 0.25, 0.25], ["Sr", "8g", 0.2381, 0, 0], ["Zn", "8i", 0, 0, 0.1713], ["Zn", "16m", 0, 0.2417, 0.4162], ["Si", "8i", 0, 0, 0.3341]], "relaxed_in": "r²SCAN", "starting_structure": "a calculated one from the Alexandria database"}, "ground_state": {"method": "r²SCAN", "program": "dft", "energy_above_hull_meV_per_atom": 34, "magnetic_order": "none"}, "notes_on_the_results": {"notes": ["The free electrons' plasma energy is 3.12 eV (1.7 along a, 3.6 along b and 3.6 along c). The plasmon is given for light polarised along b, where the crystal conducts best. That polarisation's ε₁ first rises through zero at 2.88 eV, but with an ε₂ of 4.9 that is too damped to count as a plasmon. With such a loss a zero counts only if its width is under a fifth of its energy, and this one's width is 0.94 eV. The lowest zero that is sharp, or has little loss, is the plasmon at 11.22 eV.", "Up to 8 eV, the mean ε₂ of the transitions between bands has a local peak of 8.6 at 3.4 eV. For light polarised along b, the ε₂ of the transitions between bands is already over 1 at 0.3 eV, the lowest energy that is looked at, so no onset is given. A clear window, in which it stays under 1 just above the plasmon, is looked for only where the plasmon lies under 5 eV.", "At 633 nm, by axis, ε is −5.3 + 7.7i along a, −11 + 11i along b and −15 + 14i along c. Depending on the polarisation, it reflects 57% along a, 68% along b and 74% along c, a contrast of 17 points.", "Between 0.5 and 5 eV, a small sphere of it in water absorbs with its most prominent peak at 2.65 eV, where its cross-section for each volume is 56 μm² per μm³ and ε is −3.3 + 3.8i for the polarisation that absorbs most. By 5 eV that cross-section has risen further, to 95. The sphere's plasmon needs ε₁ near −3.5 and a small ε₂.", "From 3.34 eV to 5.84 eV, ε₁ is negative for one polarisation and positive for another, and that is the widest of several such stretches. But to count as hyperbolic it has to be larger in size than ε₂ in both, and no such range is 0.05 eV wide. Within that stretch it comes nearest at 3.72 eV, where ε is 3.1 + 5.6i along a, −2.5 + 6.8i along b and −3.1 + 7.5i along c."]}, "run_times": {"this_property": ["r²SCAN single point with independent-particle optics (12 atoms, 200 k-points, 100-point k-mesh for the optics, 163 bands, k·p interpolation between the k-points): 2.0 min on 4 vCPUs (AMD EPYC)."]}}